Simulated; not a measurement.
{"step": "Si–O + HF → Si–F + H–O", "site": "one of the stack's own Si–O bonds", "place": "0.7 Å into the Si from interface 1, Si(001) under Si₄O₅N₂", "stack": "Si₄O₅N₂ on Si(001)", "series": ["the reactions of one bond (at Si115–O199, one of the stack's own Si–O bonds) in a stack of Si₄O₅N₂ on Si(001), by the reagent", "the step X–Y + HF → X–F + H–Y (X and Y are the bond's own atoms), at the bonds of one interface in a stack of Si₄O₅N₂ on Si(001), at interface 1, Si(001) under Si₄O₅N₂"], "model": "The clean cell has 236 atoms and is 11.5 × 11.5 Å in the plane. It repeats 18 Å of Si and 11 Å of amorphous Si₄O₅N₂, with no vacuum. In the plane the Si has r²SCAN's lattice constant (a = 5.444 Å). The film is one small, fully bonded network of about 2.4 g/cm³, which stands in for the glass. The channel's atoms with one, two and three bonds to O or N number 4, 4 and 1 at interface 1, and 4, 5 and 3 at interface 2. The cell is one of 48 networks that were annealed by switching bonds under a model of springs, with six H atoms on chosen sorts of site. The learned potential PET-MAD relaxed the lowest, and r²SCAN chose among eight for a low energy, a clean gap, a small field in the channel and a usual density. The cell was aged until 47 anneals and pushes with PET-MAD proposed nothing that r²SCAN put 0.01 eV lower. r²SCAN then relaxed its atoms and its period. A real interface has many local structures, and this is only one.", "method": "Plane-wave PAW DFT in our DFT code, with waves that fade out about a cutoff of 510 eV and end at 561, the one k-point (¼, ¼, ¼) and 0.01 eV of Gaussian smearing. A model of springs sketched routes for this step, with its possible partners and the sides from which they meet. PET-MAD and another learned potential followed those, and proposed 2 routes. The meta-GGA r²SCAN took a single point at each one's top, and relaxed the ends of each, with all atoms free in a fixed lattice. It ran a climbing-image nudged elastic band of five inner images on 2 of them, and the one with about the lowest top is given, with a preference for the named bonds and for low ends. The screened hybrid HSE06 then relaxed that route's ends and band again. The values in the double range-separated hybrid HISS are single points on HSE06's structures. The values in r²SCAN+rVV10 and the GGA RPBE are single points on r²SCAN's structures. The periodic images of each stage's fitted dipole are removed by this study's own model of layered dielectrics. Every functional's start, top and end were solved with a search for lower electronic states. This is one step at one site of one model, and another mechanism can be lower. The energies have no vibrations, tunnelling or temperature.", "known_errors": "Against 10 measured activation energies of H₂'s reaction with dangling bonds and of the H's loss, with zero-point terms, HSE06 was 0.35 eV off on average (16% of their size). That missed our marks, but beat predicting no change between like cases. The others' mean misses were: HISS 0.36 eV (17%), r²SCAN 0.39 eV (18%). At the Si and Ge of a channel, its barriers counted from H₂ in the gas were on average 0.33 eV too low (21%), and its energies to free an H atom 0.48 eV too high (18%). Some of the measured barriers count from H₂ dissolved in the oxide, which could move that first error by 0.1 eV (6%) either way. Those are all in Si, SiGe, SiC or SiO₂, and no other material's, passivant's or step's energy was checked. In 162 cases drawn at random, a wider search from another seed found a top over 0.1 eV lower in r²SCAN for 11, by up to 1.05 eV (65% of its barrier). In 124 cases, VASP's r²SCAN barrier on the same structures differed by 0.01 eV on average (0.9%).", "conventions": "The reaction energy is the end's less the start's. Each is this route's own local minimum, with the reactants or the products side by side, and their lowest form can lie well under it. Atoms keep their numbers in the clean stack, but for added ones and the site's own H, which follow those, and z runs across the layers. Each near atom is given in one periodic image, so a bond may cross the cell's edge. An IAO charge is an atom's charge in our DFT code's intrinsic atomic orbitals.", "bonds_in_HSE06": {"broken": ["Si115–O199", "F237–H238"], "formed": ["Si115–F237", "O199–H238"]}, "barrier_eV": {"HSE06": 0.42, "HISS": 0.43, "r²SCAN": 0.41, "r²SCAN+rVV10": 0.42, "RPBE": 0.4}, "reverse_barrier_eV": {"HSE06": 1.52, "HISS": 1.67, "r²SCAN": 1.43, "r²SCAN+rVV10": 1.4, "RPBE": 1.29}, "reaction_energy_eV": {"HSE06": -1.1, "HISS": -1.24, "r²SCAN": -1.01, "r²SCAN+rVV10": -0.98, "RPBE": -0.89}, "eV over the neutral site alone and HF in the gas": {"start": {"HSE06": 0.52, "HISS": 0.45, "r²SCAN": 0.3, "r²SCAN+rVV10": 0.13, "RPBE": 1.02}, "top": {"HSE06": 0.94, "HISS": 0.89, "r²SCAN": 0.71, "r²SCAN+rVV10": 0.55, "RPBE": 1.42}, "end": {"HSE06": -0.58, "HISS": -0.78, "r²SCAN": -0.71, "r²SCAN+rVV10": -0.85, "RPBE": 0.13}}, "agreement_of_the_functionals": {"spread_of_the_barrier": "0.03 eV, or 7% of HSE06's barrier", "all_give_the_reaction_energy_one_sign": true}, "paths": {"HSE06": {"distance_along_it_angstrom": [0.0, 0.72, 1.31, 1.92, 2.69, 3.45, 4.16], "uncorrected_energy_eV": [0.0, 0.09, 0.14, 0.42, -0.36, -0.97, -1.1], "lengths_angstrom": {"Si115–O199": [1.71, 1.72, 1.76, 1.91, 2.31, 2.82, 3.01], "Si115–F237": [2.54, 2.56, 2.52, 2.08, 1.69, 1.64, 1.63], "O199–H238": [2.24, 1.88, 1.55, 1.18, 0.98, 0.97, 0.97], "F237–H238": [0.98, 0.96, 0.96, 1.15, 1.67, 1.75, 1.69]}}, "r²SCAN": {"distance_along_it_angstrom": [0.0, 0.63, 1.29, 1.96, 2.65, 3.54, 4.23], "uncorrected_energy_eV": [0.0, 0.07, 0.13, 0.41, -0.21, -0.9, -1.01], "lengths_angstrom": {"Si115–O199": [1.71, 1.72, 1.75, 1.9, 2.22, 2.82, 3.0], "Si115–F237": [2.58, 2.57, 2.56, 2.11, 1.71, 1.64, 1.64], "O199–H238": [2.24, 1.94, 1.56, 1.17, 0.98, 0.98, 0.97], "F237–H238": [0.99, 0.96, 0.97, 1.18, 1.66, 1.75, 1.71]}}}, "hydrogen's_vibrations_in_r²SCAN": {"moving_atoms_with_all_others_held": ["H238"], "harmonic_modes_per_cm": {"start": [781, 1269, 2629], "top": [347, 1068, 1736], "end": [554, 1044, 3427]}, "note": "The top's unstable mode needs atoms that are held here, so it isn't among these, and the top's zero-point term keeps a mode too many.", "zero_point_energy_to_add_eV": {"barrier": {"H": -0.095, "D": -0.067}, "reverse_barrier": {"H": -0.116, "D": -0.082}, "reaction_energy": {"H": 0.021, "D": 0.015}}}, "rates": {"about": "Estimates as (kT/h) exp(−barrier/kT), with any zero-point term above, and with no entropy or tunnelling. They are for atoms that already lie as at that end, so the supply of a reactant isn't in them. A barrier under 0.15 eV has none, nor has a path with no top between its ends, or an end that is held or that lies over a dip. The isotope ratio is from the harmonic partition functions of the modes above. An error of 0.1 eV is a factor of 18 at 125 °C, and of 6 at 400 °C.", "forward at 125 °C": {"log10_per_second": {"HSE06": 8.8, "HISS": 8.7, "r²SCAN": 8.9, "r²SCAN+rVV10": 8.8, "RPBE": 9.1}, "spread_in_decades": 0.4, "rate_over_that_with_D_for_every_moving_H": 2.0}, "forward at 400 °C": {"log10_per_second": {"HSE06": 10.7, "HISS": 10.6, "r²SCAN": 10.8, "r²SCAN+rVV10": 10.7, "RPBE": 10.9}, "spread_in_decades": 0.3, "rate_over_that_with_D_for_every_moving_H": 1.4}, "reverse at 125 °C": {"log10_per_second": {"HSE06": -4.9, "HISS": -6.8, "r²SCAN": -3.7, "r²SCAN+rVV10": -3.3, "RPBE": -1.9}, "spread_in_decades": 4.9, "rate_over_that_with_D_for_every_moving_H": 2.5}, "reverse at 400 °C": {"log10_per_second": {"HSE06": 2.6, "HISS": 1.5, "r²SCAN": 3.3, "r²SCAN+rVV10": 3.5, "RPBE": 4.4}, "spread_in_decades": 2.9, "rate_over_that_with_D_for_every_moving_H": 1.6}}, "electrons_in_HSE06": {"gap of Si, eV": 1.13, "start": {"iao_charges": {"F237": -0.5, "H238": 0.43, "Si115": 0.94, "O199": -0.9}}, "top": {"iao_charges": {"F237": -0.52, "H238": 0.42, "Si115": 0.95, "O199": -0.83}}, "end": {"iao_charges": {"F237": -0.53, "H238": 0.39, "Si115": 0.98, "O199": -0.85}}}, "ends_in_HSE06": {"start": [{"atom": "F237", "bonds_angstrom": {"H238": 0.979}}, {"atom": "H238", "bonds_angstrom": {"F237": 0.979}}, {"atom": "Si115", "bonds_angstrom": {"O199": 1.713, "N136": 1.715, "Si106": 2.269, "Si100": 2.419}, "bond_angles_degrees": [90.5, 97.3, 111.0, 116.2, 117.2, 125.4]}, {"atom": "O199", "bonds_angstrom": {"Si182": 1.639, "Si115": 1.713}, "bond_angles_degrees": [138.9]}], "end": [{"atom": "F237", "bonds_angstrom": {"Si115": 1.634}}, {"atom": "H238", "bonds_angstrom": {"O199": 0.972}}, {"atom": "Si115", "bonds_angstrom": {"F237": 1.634, "N136": 1.678, "Si100": 2.307, "Si106": 2.326}, "bond_angles_degrees": [95.0, 104.5, 106.2, 112.6, 116.9, 119.0]}, {"atom": "O199", "bonds_angstrom": {"H238": 0.972, "Si182": 1.614}, "bond_angles_degrees": [111.5]}]}, "near_atoms_in_HSE06_angstrom": {"start": {"H238": [1.24, -0.37, -0.12], "F237": [1.56, 0.53, 0.07], "O199": [-0.88, -0.09, -0.79], "Si115": [-0.09, 1.07, -1.78], "O213": [1.03, -1.76, 0.13], "Si182": [-2.26, -0.23, 0.09], "O188": [-1.73, -0.54, 1.58], "O202": [0.99, -0.43, 2.53], "Si157": [1.72, -1.57, 1.66], "N136": [0.13, 2.63, -1.09], "Si117": [0.49, -2.89, -1.01], "Si178": [0.55, 3.22, 0.44], "O205": [-3.1, 1.13, -0.16], "N128": [-0.65, 3.12, 1.63], "O231": [2.02, 2.82, 0.97], "Si100": [2.12, 0.84, -2.73], "Si106": [-1.85, 1.06, -3.22], "N125": [-3.53, -1.46, -0.08], "N134": [3.43, -1.37, 1.49], "Si108": [-1.56, -2.83, -2.44], "Si114": [-3.54, 1.63, -1.7], "O222": [4.39, 0.86, 0.03], "H119": [4.11, -1.14, -1.45], "Si180": [4.29, 0.22, 1.52], "Si99": [-1.68, -1.08, -4.11], "Si109": [4.08, 1.54, -1.45], "Si116": [0.3, 4.27, -1.74], "Si113": [-3.6, -2.85, -1.18]}, "top, those over 0.1 Å from the start": {"H238": [0.0, 0.0, 0.0], "F237": [0.93, 0.67, 0.1], "O199": [-0.93, -0.17, -0.71], "Si115": [0.06, 1.11, -1.73], "Si182": [-2.37, -0.26, 0.13], "Si106": [-1.74, 1.04, -3.16]}, "end, those over 0.1 Å from the start": {"H238": [-0.56, -0.66, -0.44], "F237": [0.55, 0.61, -0.34], "O199": [-1.44, -0.83, -0.82], "Si115": [0.44, 1.31, -1.81], "O213": [0.97, -1.78, 0.04], "Si182": [-2.62, -0.39, 0.19], "O188": [-2.01, -0.51, 1.67], "O202": [0.86, -0.39, 2.4], "Si157": [1.61, -1.54, 1.53], "N136": [0.3, 2.87, -1.22], "O231": [1.97, 2.67, 0.94], "Si100": [2.46, 0.93, -2.86], "Si106": [-1.53, 0.96, -3.0], "N125": [-3.85, -1.56, 0.01], "N134": [3.33, -1.36, 1.41], "Si114": [-3.38, 1.62, -1.71], "Si109": [4.28, 1.58, -1.45], "Si116": [0.46, 4.52, -1.73], "Si113": [-3.72, -2.94, -1.13]}}, "other_routes_in_r²SCAN": ["It came to the given one's energies again."], "run_times": ["r²SCAN relaxation in our DFT code (236 atoms): 60 s on 16 vCPUs (AMD EPYC).", "r²SCAN single point with a search for lower states in our DFT code (236 atoms): 93 s on 16 vCPUs (AMD EPYC).", "sketches of the reaction's routes from a model of springs, 2 runs: 3 to 4 s each on 2 vCPUs (Intel Xeon).", "searches for saddles and their ends with a learned potential, and not DFT, 2 runs (238 atoms): 21 to 27 s each on one shared H100.", "r²SCAN single point in our DFT code, 4 runs (238 atoms): 55 to 87 s each on 16 vCPUs (AMD EPYC 9755, Intel Xeon Platinum 8259CL).", "r²SCAN relaxation of a reaction's end in our DFT code, 8 runs (238 atoms): 97 to 327 s each on 16 vCPUs (Intel Xeon).", "search of the reaction's routes with the learned potential PET-MAD, 2 runs (238 atoms): 675 to 733 s each on 16 vCPUs (AMD EPYC).", "r²SCAN elastic band in our DFT code, 3 runs (238 atoms): 705 to 1,206 s each on 16 vCPUs (Intel Xeon).", "r²SCAN single point with a search for lower states in our DFT code, 3 runs (238 atoms): 11 to 18 s each on one H100.", "HSE06 relaxation in our DFT code (236 atoms): 245 s on 16 vCPUs (AMD EPYC).", "HSE06 single point with a search for lower states in our DFT code (236 atoms): 29 s on one H200.", "HSE06 relaxation of a reaction's end in our DFT code, 2 runs (238 atoms): 15 to 20 s each on one H100.", "HSE06 elastic band in our DFT code (238 atoms): 76 s on one H100.", "HSE06 single point with a search for lower states in our DFT code, 3 runs (238 atoms): 31 to 36 s each on one H100.", "HISS single point with a search for lower states in our DFT code, 3 runs (238 atoms): 48 to 70 s each on one H100.", "HISS single point with a search for lower states in our DFT code (236 atoms): 48 s on one H200.", "RPBE single point with a search for lower states in our DFT code, 3 runs (238 atoms): 11 to 13 s each on one H100.", "RPBE single point with a search for lower states in our DFT code (236 atoms): 75 s on 16 vCPUs (AMD EPYC).", "r²SCAN+rVV10 single point with a search for lower states in our DFT code, 3 runs (238 atoms): 12 to 18 s each on one H100.", "r²SCAN+rVV10 single point with a search for lower states in our DFT code (236 atoms): 316 s on 16 vCPUs (Intel Xeon).", "r²SCAN displacements of hydrogen in our DFT code, 3 runs (238 atoms): 177 to 259 s each on 16 vCPUs (Intel Xeon)."]}